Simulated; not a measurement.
{"formula": "Ca2CoHfO6", "space_group": "P2_1/c", "property": "Bader charges", "method": {"name": "r²SCAN+U (U = 2.3 eV on Co), with Bader's analysis of the density", "program": "our DFT code", "known_error": "In our tests on over 100 crystals, our DFT code's and VASP's mean charges of an element differed by 0.01 e in the median, and by about 0.3 e at most, in perchlorates, where our DFT code's match a calculation with all the electrons."}, "notes": ["A Bader charge is not an oxidation state: in a salt it's usually smaller, and in an alloy it also counts how the atoms share the space.", "Our own script averages the atoms' charges, and gives any maximum of the density on a bond between two like atoms of a non-metal or metalloid to those atoms.", "The values leave out spin–orbit coupling.", "The remaining notes are on the crystal's structure and ground state.", "In our tests on oxides, the gap in r²SCAN with a U missed measured ones by 0.5 eV on average, and was about as often too wide as too narrow.", "r²SCAN+U can choose the wrong magnetic order, or give one to a crystal that really has none."], "values": {"mean_charges_e": {"Ca": 1.6, "Co": 1.74, "Hf": 2.63, "O": -1.26}, "mean_basin_volumes_Å3": {"Ca": 11.3, "Co": 6.6, "Hf": 9.6, "O": 12.4}}, "structure": {"cell": {"a": 5.396, "b": 5.47, "c": 9.329, "beta": 124.77}, "sites": [["Ca", "4e", 0.2388, 0.0429, 0.7484], ["Co", "2a", 0, 0, 0], ["Hf", "2d", 0.5, 0, 0.5], ["O", "4e", 0.1539, 0.2195, 0.4585], ["O", "4e", 0.2375, 0.6994, 0.4587], ["O", "4e", 0.3182, 0.0202, 0.2385]], "relaxed_in": "r²SCAN+U (U = 2.3 eV on Co)", "starting_structure": "a guess, made by putting other elements into a known structure and scaling its cell"}, "ground_state": {"method": "r²SCAN+U", "program": "our DFT code", "energy_above_hull_meV_per_atom": 68, "magnetic_order": "antiferromagnetic"}, "run_times": {"this_property": ["Our DFT code, r²SCAN+U single point with Bader charges (40 atoms, 96 k-points, spin-polarised): 2.6 min on 16 vCPUs (AMD EPYC)."]}}